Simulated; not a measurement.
{"formula": "Mg2CuAuSb2", "space_group": "Pm", "property": "electric field gradients and quadrupole couplings", "method": {"name": "r²SCAN", "program": "dft", "known_error": "These runs use's own PAW data, which differ from the ground state's."}, "notes": ["The gradients are for atoms at rest. Vzz is the tensor's principal value of largest size. A coupling is the size of eQVzz/h, for the isotope's tabulated quadrupole moment Q (Stone, IAEA, INDC(NDS)-0833, 2021). A site's number counts its element's sites in the structure's order.", "Spin–orbit coupling is left out, which can move the gradients at and beside Au and Sb. In our tests it moved some heavy elements' by next to nothing, and Bi's in Bi₂Se₃ by over half."], "caution": "Some of these results are doubtful; see the notes after them.", "structure": {"cell": {"a": 7.764, "b": 4.484, "c": 14.864, "beta": 100.05}, "sites": [["Mg", "1a", 0, 0, 0], ["Mg", "1a", 0.2475, 0, 0.7532], ["Mg", "1a", 0.4956, 0, 0.5017], ["Mg", "1a", 0.7477, 0, 0.2458], ["Mg", "1b", 0.2439, 0.5, 0.2452], ["Mg", "1b", 0.4964, 0.5, 0], ["Mg", "1b", 0.7484, 0.5, 0.7521], ["Mg", "1b", 0.9958, 0.5, 0.5009], ["Cu", "1a", 0.1828, 0, 0.5644], ["Cu", "1a", 0.6859, 0, 0.0601], ["Cu", "1a", 0.9359, 0, 0.8146], ["Cu", "1b", 0.1826, 0.5, 0.059], ["Au", "1a", 0.4319, 0, 0.3091], ["Au", "1b", 0.4333, 0.5, 0.8136], ["Au", "1b", 0.6847, 0.5, 0.5649], ["Au", "1b", 0.9357, 0.5, 0.3105], ["Sb", "1a", 0.1246, 0, 0.3831], ["Sb", "1a", 0.3698, 0, 0.1155], ["Sb", "1a", 0.6369, 0, 0.879], ["Sb", "1a", 0.8873, 0, 0.6328], ["Sb", "1b", 0.1091, 0.5, 0.877], ["Sb", "1b", 0.3565, 0.5, 0.6215], ["Sb", "1b", 0.6217, 0.5, 0.3743], ["Sb", "1b", 0.8698, 0.5, 0.117]], "relaxed_in": "r²SCAN", "starting_structure": "a calculated one from the Open Quantum Materials Database"}, "values": {"sites": {"Mg1": {"Vzz_1e21_V_per_m2": 0.13, "asymmetry": 0.16, "isotope": "25Mg", "quadrupole_coupling_size_MHz": 0.649, "highest_NQR_line_MHz": 0.194}, "Mg2": {"Vzz_1e21_V_per_m2": 0.61, "asymmetry": 0.57, "isotope": "25Mg", "quadrupole_coupling_size_MHz": 2.95, "highest_NQR_line_MHz": 0.838}, "Mg3": {"Vzz_1e21_V_per_m2": 0.36, "asymmetry": 0.83, "isotope": "25Mg", "quadrupole_coupling_size_MHz": 1.72, "highest_NQR_line_MHz": 0.468}, "Mg4": {"Vzz_1e21_V_per_m2": 0.31, "asymmetry": 0.63, "isotope": "25Mg", "quadrupole_coupling_size_MHz": 1.5, "highest_NQR_line_MHz": 0.422}, "Mg5": {"Vzz_1e21_V_per_m2": 0.37, "asymmetry": 0.52, "isotope": "25Mg", "quadrupole_coupling_size_MHz": 1.8, "highest_NQR_line_MHz": 0.515}, "Mg6": {"Vzz_1e21_V_per_m2": -0.42, "asymmetry": 0.04, "isotope": "25Mg", "quadrupole_coupling_size_MHz": 2.02, "highest_NQR_line_MHz": 0.605}, "Mg7": {"Vzz_1e21_V_per_m2": -0.45, "asymmetry": 0.8, "isotope": "25Mg", "quadrupole_coupling_size_MHz": 2.16, "highest_NQR_line_MHz": 0.591}, "Mg8": {"Vzz_1e21_V_per_m2": 0.42, "asymmetry": 0.76, "isotope": "25Mg", "quadrupole_coupling_size_MHz": 2.03, "highest_NQR_line_MHz": 0.558}, "Cu1": {"Vzz_1e21_V_per_m2": 0.38, "asymmetry": 0.85, "isotope": "63Cu", "quadrupole_coupling_size_MHz": 2.04, "highest_NQR_line_MHz": 1.14}, "Cu2": {"Vzz_1e21_V_per_m2": -0.72, "asymmetry": 0.52, "isotope": "63Cu", "quadrupole_coupling_size_MHz": 3.81, "highest_NQR_line_MHz": 1.99}, "Cu3": {"Vzz_1e21_V_per_m2": -0.45, "asymmetry": 0.75, "isotope": "63Cu", "quadrupole_coupling_size_MHz": 2.42, "highest_NQR_line_MHz": 1.32}, "Cu4": {"Vzz_1e21_V_per_m2": -0.92, "asymmetry": 0.43, "isotope": "63Cu", "quadrupole_coupling_size_MHz": 4.89, "highest_NQR_line_MHz": 2.52}, "Au1": {"Vzz_1e21_V_per_m2": 4.13, "asymmetry": 0.71, "Vzz_axis": "along its bonds to Mg and Sb", "isotope": "197Au", "quadrupole_coupling_size_MHz": 54.6, "highest_NQR_line_MHz": 29.5}, "Au2": {"Vzz_1e21_V_per_m2": 1.29, "asymmetry": 0.31, "Vzz_axis": "at 49° to its shortest bond (to Mg)", "isotope": "197Au", "quadrupole_coupling_size_MHz": 17.0, "highest_NQR_line_MHz": 8.65}, "Au3": {"Vzz_1e21_V_per_m2": -1.12, "asymmetry": 0.39, "Vzz_axis": "at 24° to its shortest bond (to Mg)", "isotope": "197Au", "quadrupole_coupling_size_MHz": 14.8, "highest_NQR_line_MHz": 7.61}, "Au4": {"Vzz_1e21_V_per_m2": 3.14, "asymmetry": 0.82, "Vzz_axis": "along its bonds to Mg and Sb", "isotope": "197Au", "quadrupole_coupling_size_MHz": 41.6, "highest_NQR_line_MHz": 23.0}, "Sb1": {"Vzz_1e21_V_per_m2": -5.07, "asymmetry": 0.06, "isotope": "121Sb", "quadrupole_coupling_size_MHz": 66.6, "highest_NQR_line_MHz": 20.0}, "Sb2": {"Vzz_1e21_V_per_m2": 6.89, "asymmetry": 0.09, "isotope": "121Sb", "quadrupole_coupling_size_MHz": 90.4, "highest_NQR_line_MHz": 27.1}, "Sb3": {"Vzz_1e21_V_per_m2": -8.05, "asymmetry": 0.71, "isotope": "121Sb", "quadrupole_coupling_size_MHz": 106, "highest_NQR_line_MHz": 29.3}, "Sb4": {"Vzz_1e21_V_per_m2": -7.79, "asymmetry": 0.72, "isotope": "121Sb", "quadrupole_coupling_size_MHz": 102, "highest_NQR_line_MHz": 28.3}, "Sb5": {"Vzz_1e21_V_per_m2": 8.68, "asymmetry": 0.4, "isotope": "121Sb", "quadrupole_coupling_size_MHz": 114, "highest_NQR_line_MHz": 33.2}, "Sb6": {"Vzz_1e21_V_per_m2": -7.11, "asymmetry": 0.9, "isotope": "121Sb", "quadrupole_coupling_size_MHz": 93.3, "highest_NQR_line_MHz": 25.1}, "Sb7": {"Vzz_1e21_V_per_m2": 2.58, "asymmetry": 0.36, "isotope": "121Sb", "quadrupole_coupling_size_MHz": 33.9, "highest_NQR_line_MHz": 9.91}, "Sb8": {"Vzz_1e21_V_per_m2": 7.33, "asymmetry": 0.04, "isotope": "121Sb", "quadrupole_coupling_size_MHz": 96.3, "highest_NQR_line_MHz": 28.9}}}, "ground_state": {"method": "r²SCAN", "program": "dft", "energy_above_hull_meV_per_atom": 4, "magnetic_order": "none"}, "notes_on_the_results": {"notes": ["At Au2, a coarser mesh of k-points changes the gradient by 5%.", "By Löwdin's projections in the DFT code, Au1's d orbitals hold 9.73 electrons, and dxy + dx²−y² − (dxz + dyz)/2 − dz² is 0.00, with z along the axis of Vzz; Au2's d orbitals hold 9.73 electrons, and dxy + dx²−y² − (dxz + dyz)/2 − dz² is 0.00, with z along the axis of Vzz; Au4's d orbitals hold 9.73 electrons, and dxy + dx²−y² − (dxz + dyz)/2 − dz² is 0.00, with z along the axis of Vzz. These counts move charge from anions to cations, so they compare only between sites with like neighbours, and to about 0.03 electron. A positive imbalance makes Vzz more positive, but uneven p orbitals, which aren't counted, often outweigh it.", "The gradient at Au1, Au2, Au3 and Au4 is less sure than the known error says. Those of linear gold(I) were 11 to 38% too small, and those of square-planar gold(III) up to 1.9 mm/s off, most of all where the measured one is near zero.", "At Mg1, Mg2, Mg3, Mg4, Mg5, Mg6, Mg7, Mg8, Cu1, Cu2, Cu3, Cu4, Sb1, Sb2, Sb3, Sb4, Sb5, Sb6, Sb7 and Sb8, a coarser mesh of k-points may change the gradient by up to a quarter, or by 0.04 × 10²¹ V/m² where it is small.", "Where the asymmetry is near 1, Vzz's sign and axis say little."]}, "run_times": {"this_property": ["r²SCAN single point with electric field gradients (24 atoms, 336 k-points): 66 s on 16 vCPUs (Intel Xeon).", "r²SCAN single point with electric field gradients on a coarser k-mesh as a check (24 atoms, 210 k-points): 1.7 min on 16 vCPUs (Intel Xeon).", "r²SCAN single point (24 atoms, 210 k-points): 2.2 min on 16 vCPUs (Intel Xeon).", "Together these used 80 vCPU-minutes."]}}